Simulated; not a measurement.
{"material": "amorphous Zr₆₉Hf₂₅La₆ oxynitride with 21% N", "family": "amorphous high-κ oxides", "design": {"base": "Zr", "second": "La", "second_percent": 6, "third": "Hf", "third_percent": 25, "fourth": null, "fourth_percent": 0, "nitrogen": 21}, "nominal_atomic_percent": {"Hf": 8.98, "La": 2.16, "N": 13.45, "O": 50.61, "Zr": 24.8}, "method": "The learned potential PET-MAD-S 1.6 cooled 6 melts of about 102 atoms (starting temperature 4400 to 4500 K) at 97 to 99 K/ps, with its pressure corrected to DFT's, to 45% of their starting temperature, and then to 300 K in a few ps. r²SCAN+rVV10 then relaxed each glass's atoms and volume at 0 K. Springs kept the hot anions from pairing. So fast a quench leaves more disorder than a real glass has, and the composition may really crystallise or unmix. VASP then calculated the cells in r²SCAN+rVV10 at one k-point, without spin. A cell counts as relaxed if no force is over 0.15 eV/Å. A learned potential proposes how the ions follow a strain or a field, and directions in which it slides are pinned. That can leave one cell's modulus a fifth too high. The moduli are Voigt's averages, an upper bound. Neighbours are counted within 1.32 times the cation's usual distance to its three nearest anions, and their means are over the cations. The mean bond length averages each kind of bond's median. The formation energy is from the elements' crystals and molecules, whose runs had their own cutoff and k-meshes, with no correction. The electrons' responses are plain r²SCAN's. The spectrum is of independent electrons on a finer mesh, with the empty bands raised by HSE06's shift. Tauc's line is fitted where α is 30,000 to 200,000 per cm, and no gap is given where it ends well below the cells' lowest transitions. The index is at 633 nm, from ε∞ in a finite field, with that spectrum's dispersion.", "check_against_measurements": {"summary": "Against measurements on dense films and bulk glasses of oxides and oxynitrides, this method's mean error, and its root-mean-square error in a change, were: density 1% low and 5% (45 cases); Young's modulus 18% low and 21% (29 cases); index 1% high and 3% (34 cases); dielectric constant κ 3% low and 37% (76 cases); Tauc gap 13% low and 23% (31 cases, and 1 with no value). Over amorphous materials of all sorts, they were 1% high and 2% for 50 bond lengths, and 1% high and 13% for 53 coordination numbers. No formation energy or thermal conductivity was compared.", "properties": {"density": {"bar": "met", "least_change_taken_as_resolved": "12%"}, "Young's modulus": {"bar": "missed, with an error in a change of 21% (23% among films), against a bar of 11% and 64% for predicting no change", "least_change_taken_as_resolved": "26%"}, "refractive index": {"bar": "missed, with an error in a change of 4.1% among films, against a bar of 3.5% and 19% for predicting no change", "least_change_taken_as_resolved": "7%"}, "dielectric constant κ": {"bar": "missed, with an error in a change of 37% (45% among films), against a bar of 15% and 90% for predicting no change", "least_change_taken_as_resolved": "57%"}, "Tauc gap": {"bar": "missed, with an error in a change of 23%, against a bar of 9% and 39% for predicting no change", "least_change_taken_as_resolved": "26%"}, "mean bond length": {"bar": "missed, with an error in a change of 2.7% among films, against a bar of 2% and 22% for predicting no change", "least_change_taken_as_resolved": "4%"}, "mean coordination number": {"bar": "missed, with an error in a change of 13% (15% among films), against a bar of 10% and 69% for predicting no change", "least_change_taken_as_resolved": "17%"}}}, "known_limit": "In the comparison with measurements, five of nine films with much La or Zr had a calculated κ of 1.6 to 1.8 times the measured one, though two of LaLuO₃ had a third too little. So a rise in κ that comes from adding either may not be real.", "density_g_per_cm3": {"mean": 6.561, "standard_error": 0.042, "cells": 6}, "youngs_modulus_gpa": {"mean": 138.049, "standard_error": 3.494, "cells": 6}, "refractive_index": {"mean": 2.319, "standard_error": 0.01, "cells": 4}, "static_dielectric_constant": {"mean": 23.441, "standard_error": 0.737, "cells": 4}, "tauc_gap_ev": {"mean": 3.642, "standard_error": 0.06, "cells": 4}, "mean_coordination": {"mean": 6.208, "standard_error": 0.057, "cells": 6}, "mean_bond_length_angstrom": {"mean": 2.161, "standard_error": 0.004, "cells": 6}, "formation_energy_ev_per_atom": {"mean": -3.227, "standard_error": 0.005, "cells": 6}, "reuss_lower_bound_on_youngs_modulus_gpa": 126.995, "neighbours": {"Hf": {"N": {"number": 1.564, "median_distance_angstrom": 2.13}, "O": {"number": 4.455, "median_distance_angstrom": 2.117}}, "La": {"N": {"number": 0.923, "median_distance_angstrom": 2.608}, "O": {"number": 6.462, "median_distance_angstrom": 2.508}}, "N": {"Hf": {"number": 1.036, "median_distance_angstrom": 2.13}, "La": {"number": 0.145, "median_distance_angstrom": 2.608}, "Zr": {"number": 2.651, "median_distance_angstrom": 2.153}}, "O": {"Hf": {"number": 0.788, "median_distance_angstrom": 2.117}, "La": {"number": 0.27, "median_distance_angstrom": 2.508}, "Zr": {"number": 2.331, "median_distance_angstrom": 2.135}}, "Zr": {"N": {"number": 1.438, "median_distance_angstrom": 2.153}, "O": {"number": 4.739, "median_distance_angstrom": 2.135}}}, "spectrum": {"note": "Near and below the gap it includes the defect states that so fast a quench leaves.", "photon_energy_ev": [2.6, 3.1, 3.6, 4.1, 4.6, 5.1, 5.6, 6.1, 6.6], "epsilon_2": [0.0, 0.0, 0.003, 0.326, 1.133, 2.552, 3.613, 4.531, 5.414]}, "notes_on_the_results": {"remarks": ["HSE06's highest filled and lowest empty levels at Γ, which may be a defect's, lie 3.60, 3.81, 3.87, 3.83 eV apart in the cells. It puts the six levels on each side of the gap 0.90 eV further apart, on average, than r²SCAN does.", "Tauc's line is fitted to the cells' mean r²SCAN spectrum of independent electrons, raised by that much, where α is 30,000 to 200,000 cm⁻¹. α first reaches 10,000 cm⁻¹ at 3.95 eV and 100,000 cm⁻¹ at 4.65 eV.", "The cells' own indices are 2.339, 2.292, 2.316, 2.327, and those cells' mean density is 6.566 g/cm³."]}, "run_times": ["melt and quench on the learned potential PET-MAD-S 1.6 (with VASP's single points, to correct its pressure), 6 runs (100 to 103 atoms): 6,902 to 14,412 s each on 4 vCPUs (AMD EPYC).", "r²SCAN+rVV10 relaxation in VASP, 6 runs (100 to 103 atoms): 672 to 1,549 s each on 16 vCPUs (AMD EPYC, Intel Xeon).", "r²SCAN response to a field in VASP, 4 runs (100 to 103 atoms): 2,494 to 3,194 s each on 16 vCPUs (AMD EPYC, Intel Xeon).", "r²SCAN+rVV10 force constants in VASP, 4 runs (100 to 103 atoms): 674 to 1,577 s each on 16 vCPUs (AMD EPYC, Intel Xeon).", "r²SCAN+rVV10 elastic constants in VASP, 6 runs (100 to 103 atoms): 1,138 to 3,465 s each on 16 vCPUs (AMD EPYC, Intel Xeon).", "HSE06 levels in VASP, 4 runs (100 to 103 atoms): 395 to 549 s each on 16 vCPUs (AMD EPYC, Intel Xeon).", "r²SCAN optical spectrum in VASP, 4 runs (100 to 103 atoms): 924 to 1,313 s each on 16 vCPUs (AMD EPYC, Intel Xeon)."]}